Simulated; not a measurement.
{"formula": "SbSBr", "space_group": "Pnma", "property": "Mössbauer parameters", "of": {"nucleus": "121Sb"}, "method": {"name": "r²SCAN+rVV10", "program": "dft", "known_error": "In our tests its isomer shifts missed 16 measured ones by 0.5 mm/s on average, and its quadrupole couplings missed 83 measured ones of various elements, three of them Sb's, by 10% in the median."}, "notes": ["The parameters are for atoms at rest. Velocities are for the γ ray of 37.13 keV. The coupling is eQVzz, for the ground level's tabulated quadrupole moment Q of −543 mb (Stone, IAEA, INDC(NDS)-0833, 2021).", "The isomer shift is against InSb, from the density at the nucleus by a straight line that is fitted to the measured shifts of 16 sites. In our tests that line put InSb itself at +0.47 mm/s, and not at zero. How well it ranks similar crystals hasn't been tested.", "Spin–orbit coupling is left out, which can move the gradients at and beside Sb. In our tests it moved some heavy elements' by next to nothing, and Bi's in Bi₂Se₃ by over half.", "The remaining notes are on the crystal's structure and ground state.", "The gap in r²SCAN+rVV10 is typically 20 to 30% too narrow, by our tests."], "values": {"sites": {"Sb": {"isomer_shift_mm_per_s": -6.85, "quadrupole_coupling_mm_per_s": 9.76, "Vzz_1e21_V_per_m2": -22.3, "asymmetry": 0.16, "Vzz_axis": "at 14° to its shortest bond (to S)"}}}, "structure": {"cell": {"a": 8.332, "b": 3.948, "c": 9.774}, "sites": [["Sb", "4c", 0.1199, 0.25, 0.1331], ["S", "4c", 0.339, 0.25, 0.4531], ["Br", "4c", 0.0129, 0.25, 0.6762]], "relaxed_in": "r²SCAN+rVV10", "starting_structure": "a measured one from the Crystallography Open Database"}, "ground_state": {"method": "r²SCAN+rVV10", "program": "dft", "energy_above_hull_meV_per_atom": 0, "magnetic_order": "none"}, "notes_on_the_results": {"notes": ["By Löwdin's projections, Sb's valence shell holds 1.90 s and 2.29 p electrons, of which the p orbital along the axis of Vzz holds 0.86 electrons, and the two across it 0.71 each on average. These counts move charge from anions to cations, so they compare only between sites with like neighbours, and to about 0.03 electron. In our tests an imbalance of under 0.2 electron followed the gradient poorly. In a few test crystals an s electron was worth about −19 mm/s of shift, and a p electron +1."]}, "run_times": {"this_property": ["r²SCAN+rVV10 single point with electric field gradients (12 atoms, 126 k-points): 25 s on 4 vCPUs (AMD EPYC).", "r²SCAN+rVV10 single point (12 atoms, 126 k-points): 23 s on 4 vCPUs (AMD EPYC).", "Together these used 3.2 vCPU-minutes."]}}